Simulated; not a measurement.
{"formula": "CdZnTeSe", "space_group": "R3m", "property": "Bader charges", "method": {"name": "r²SCAN+rVV10, with Bader's analysis of the density", "program": "our DFT code", "known_error": "In our tests on over 100 crystals, our DFT code's and VASP's mean charges of an element differed by 0.01 e in the median, and by about 0.3 e at most, in perchlorates, where our DFT code's match a calculation with all the electrons."}, "notes": ["A Bader charge is not an oxidation state: in a salt it's usually smaller, and in an alloy it also counts how the atoms share the space.", "Our own script averages the atoms' charges, and gives any maximum of the density on a bond between two like atoms of a non-metal or metalloid to those atoms.", "The values leave out spin–orbit coupling.", "The remaining notes are on the crystal's structure and ground state.", "The ground state's two gaps alone don't show whether spin–orbit coupling has inverted the bands.", "With spin–orbit coupling a gap in r²SCAN+rVV10 is usually too narrow, unless the bands are inverted, so it needn't be nearer the real one than the gap without."], "caution": "The crystal's structure or ground state is in some doubt; see the notes after the results.", "values": {"mean_charges_e": {"Cd": 0.62, "Zn": 0.8, "Te": -0.6, "Se": -0.82}, "mean_basin_volumes_Å3": {"Cd": 22.6, "Zn": 16.6, "Te": 39.1, "Se": 34.7}}, "structure": {"cell": {"a": 4.278, "c": 21.39}, "sites": [["Cd", "3a", 0, 0, 0], ["Zn", "3a", 0, 0, 0.4873], ["Te", "3a", 0, 0, 0.6099], ["Se", "3a", 0, 0, 0.1226]], "relaxed_in": "r²SCAN+rVV10", "starting_structure": "a calculated one from the Alexandria database"}, "ground_state": {"method": "r²SCAN+rVV10", "program": "our DFT code", "energy_above_hull_meV_per_atom": 105, "magnetic_order": "none"}, "notes_on_the_results": {"notes": ["The remaining notes are on the crystal's structure and ground state.", "In r²SCAN+rVV10, a gap as narrow as this crystal's is often half the real one, or less."]}, "run_times": {"this_property": ["Our DFT code, r²SCAN+rVV10 single point with Bader charges (4 atoms, 392 k-points): 15 s on 4 vCPUs (AMD EPYC)."]}}